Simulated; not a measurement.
{"material": "amorphous SiO₂/largely crystalline HfO₂ with an oxide layer of U", "family": "dipole layers between amorphous silica and largely crystalline hafnia", "design": {"dopant": "U", "codopant": null, "share": 50}, "added_cations_1e14_per_cm2": {"U": 7.26}, "method": "Learned potentials made this structure. NEP89 quenched the two films, and PET-MAD relaxed them, and then, with every mass set to 25 u, melted the middle of the stack at 5000 K, held it at 3200 K for 4.5 ps, cooled it to 1400 K in 9 ps and then to 100 K, and relaxed it. r²SCAN at 500 eV (PAW, Γ point, dipole correction) then relaxed it for up to 12 steps, towards 0.12 eV/Å. Atoms tagged 0 stayed where the potentials put them, and those tagged 2 moved as one body. The undoped stacks' and crystalline oxides' values were calculated beforehand in the DFT code, with the same PAW files. A threshold shift is the vacuum step of a blank, which is the same stack with a layer of HfO₂, less this stack's.", "check_against_measurements": "This method missed its check: for six elements, differences between mean shifts were 0.32 V off, where 0.25 was allowed and predicting no change gives 0.44. That supports a large change's direction, and not its size. The other quantities are unchecked. No measured shift was compared for U.", "limits": "There is no silicon channel, gate metal or fixed charge, and the layer was put at the interface by hand. The potentials have no explicit long-range electrostatics. PET-MAD's energies favour large dipoles more than r²SCAN's do, so it probably exaggerates differences between layers. The slab's free faces can set its gap. The melt's height is fixed by an assumed volume for each oxide, which the added thickness mostly repeats.", "note": "This is one small glass. Its step scatters from glass to glass by 0.6 to 1.2 V, depending on the layer, so only the mean of many is a prediction. A state's shares are as the DFT code divides it among the atoms, and another division would give other shares.", "zero_of_the_shifts": "The blank only adds HfO₂ to HfO₂, which should shift nothing, yet its vacuum step lies 0.26 ± 0.05 V from that of the stack with no layer, for an unknown cause. So the zero of these shifts is unsure by about that much, and those from the blank were mostly more negative than the measured ones.", "threshold_shift_of_all_cells_V": {"mean": -0.264, "standard_error": 0.067, "cells": 119, "mean_from_the_stack_with_no_layer": -0.005}, "r2SCAN": {"vacuum_step_hafnia_less_silica_eV": -1.304, "slab_gap_eV": 1.444, "highest_filled_state_shares": {"O": 0.92, "Si": 0.07, "Hf": 0.0, "U": 0.01}, "lowest_empty_state_shares": {"O": 0.11, "Si": 0.0, "Hf": 0.01, "U": 0.89}, "threshold_shift_V": -0.124, "largest_force_left_eV_per_angstrom": 1.296, "dopants": {"U": {"effective_coordination_number": 5.03, "oxygen_bond_angstrom": 2.049, "share_of_its_oxygens_on_Si": 0.11, "share_of_its_oxygens_on_Hf": 0.71}}, "Si_O_Si_bridges": 43, "oxygens_on_one_Si": 9, "O_O_bonds": 0}, "structure_from_the_learned_potentials": {"cell_angstrom": [10.5, 10.5, 31.0], "elements": "O Si Si Si O O O Si O O O Si Si O Si O Si Si Si O Si O O Si O O O Si Si O O O O O Si O O Si O O Si O O O O Si O O Si O O O O Si O Si O O O Si Si O O Si O O O O O O O O O O O O O O O Hf O O O Hf O O O Hf O O Hf O Hf O O O O Hf O O O Hf O O Hf O O Hf Hf Hf O O O Hf O Hf O O O O O Hf Hf Hf Hf O O O Hf Hf O O Hf O O O Hf Hf Hf O Hf O O O O O O O O O O O O O U O U O O O U O U O U O O U U U O O O O O O", "tags": "00111100000110111001000110100110001110100111110011010100111110001101111012212111111212121221211121122221122121122121221212122111122212221121222111111111111111111111111111111111", "positions_angstrom": [[3.377, 3.662, 6.137], [4.443, 4.417, 7.121], [7.068, 6.474, 9.351], [1.595, 2.137, 14.207], [7.434, 7.474, 13.136], [0.384, 9.754, 11.765], [4.053, 10.207, 8.586], [3.452, 9.07, 7.583], [10.32, 10.194, 5.95], [0.429, 7.787, 7.234], [9.6, 4.135, 7.448], [9.108, 1.417, 15.048], [4.582, 10.362, 10.094], [0.727, 4.237, 5.493], [0.516, 4.731, 13.269], [3.441, 0.572, 10.951], [0.665, 8.171, 11.457], [1.226, 7.245, 8.582], [0.24, 4.218, 8.567], [1.305, 5.347, 12.012], [5.361, 7.169, 7.065], [0.87, 9.965, 8.405], [9.397, 2.346, 5.46], [8.328, 7.836, 11.872], [0.976, 1.271, 10.113], [4.699, 8.564, 6.678], [9.482, 1.577, 11.883], [9.644, 3.925, 5.861], [10.428, 0.563, 9.08], [8.062, 9.794, 18.216], [9.168, 0.022, 9.882], [4.219, 6.012, 6.998], [7.773, 5.666, 8.093], [6.551, 6.678, 6.073], [2.192, 1.614, 11.114], [5.134, 3.313, 10.964], [10.17, 3.638, 9.984], [0.819, 9.331, 6.905], [1.89, 1.546, 12.704], [2.749, 7.837, 8.42], [1.814, 3.294, 6.34], [7.984, 7.371, 10.336], [3.282, 6.553, 19.744], [1.577, 3.75, 14.036], [6.546, 4.515, 12.863], [2.678, 6.192, 12.131], [6.019, 4.172, 6.728], [0.948, 5.666, 8.678], [9.439, 0.006, 11.502], [0.14, 1.772, 14.752], [9.992, 1.498, 7.827], [9.893, 7.403, 12.108], [1.41, 1.772, 5.929], [3.863, 4.051, 10.265], [2.364, 9.515, 6.454], [7.235, 5.285, 6.583], [3.225, 6.148, 13.642], [2.619, 3.103, 10.665], [0.555, 7.872, 9.883], [9.337, 3.112, 11.308], [6.494, 4.124, 11.311], [4.112, 3.984, 8.645], [5.928, 7.349, 8.593], [10.37, 1.303, 6.246], [6.387, 5.398, 10.324], [2.177, 7.741, 11.873], [1.483, 3.366, 7.938], [8.314, 9.499, 12.066], [5.95, 9.922, 10.56], [7.792, 3.263, 10.905], [3.602, 5.537, 10.93], [8.346, 4.826, 5.467], [0.118, 5.809, 14.381], [3.399, 5.319, 23.723], [10.398, 0.068, 23.72], [8.351, 3.73, 21.534], [6.897, 7.846, 23.533], [9.756, 4.47, 17.17], [5.284, 4.143, 21.274], [4.806, 0.095, 19.908], [5.413, 9.476, 18.363], [5.508, 6.3, 18.089], [2.684, 1.595, 15.266], [10.398, 3.845, 25.108], [6.684, 3.11, 16.741], [8.647, 2.551, 25.48], [8.923, 6.444, 21.722], [1.648, 1.182, 24.002], [9.125, 7.895, 15.569], [5.147, 7.804, 25.488], [3.399, 3.844, 25.105], [1.425, 1.506, 21.847], [5.15, 1.181, 24.002], [1.661, 9.236, 21.852], [8.697, 9.014, 21.514], [5.28, 2.219, 14.248], [3.397, 2.593, 23.519], [0.008, 7.927, 21.404], [3.949, 4.002, 18.87], [1.652, 4.992, 25.539], [3.398, 0.066, 23.717], [8.648, 6.437, 24.02], [1.647, 2.551, 25.473], [5.122, 6.824, 21.804], [3.257, 7.887, 21.435], [8.648, 10.248, 25.536], [10.399, 5.321, 23.727], [6.673, 8.511, 21.573], [10.397, 9.101, 25.115], [8.824, 10.447, 19.992], [7.125, 4.586, 19.546], [5.148, 2.55, 25.474], [10.391, 2.596, 23.521], [10.25, 2.603, 21.414], [5.149, 4.99, 25.538], [1.606, 0.106, 20.366], [10.389, 7.848, 23.534], [8.645, 7.805, 25.495], [8.028, 5.392, 15.388], [6.897, 2.594, 23.52], [6.828, 10.297, 20.528], [8.648, 1.184, 24.005], [6.856, 1.263, 17.498], [5.15, 6.433, 24.016], [6.9, 3.843, 25.108], [8.758, 1.271, 21.782], [2.936, 9.112, 19.654], [1.643, 6.694, 21.951], [3.339, 5.852, 15.594], [3.398, 9.1, 25.112], [6.9, 5.32, 23.725], [1.649, 10.246, 25.533], [7.413, 9.111, 14.403], [5.147, 10.246, 25.534], [1.645, 7.805, 25.487], [8.65, 4.992, 25.54], [8.951, 5.593, 19.924], [9.887, 2.705, 18.138], [6.898, 9.099, 25.114], [0.019, 1.352, 19.743], [1.648, 6.434, 24.016], [6.899, 0.066, 23.72], [3.396, 7.844, 23.531], [5.864, 9.943, 13.5], [3.499, 7.384, 16.92], [6.542, 7.974, 15.968], [1.558, 5.851, 16.821], [6.856, 7.43, 19.92], [8.097, 2.568, 14.464], [3.803, 9.484, 15.217], [4.774, 9.342, 21.526], [3.453, 3.952, 16.229], [3.092, 1.17, 19.377], [0.073, 9.364, 19.847], [9.705, 6.239, 16.23], [6.636, 0.089, 15.877], [4.64, 0.489, 14.736], [8.198, 1.884, 19.146], [4.724, 1.307, 16.983], [8.864, 10.466, 14.447], [6.839, 8.072, 17.861], [10.192, 3.958, 19.849], [6.647, 3.98, 14.884], [1.275, 2.473, 17.633], [5.244, 5.423, 19.784], [5.308, 1.469, 21.771], [8.932, 1.555, 16.696], [3.272, 2.551, 17.591], [6.796, 2.588, 21.107], [1.981, 7.374, 18.264], [5.751, 1.83, 19.281], [0.172, 6.736, 19.674], [5.309, 5.367, 15.304], [9.744, 3.997, 12.592], [8.467, 6.66, 18.083], [0.652, 8.208, 17.302]]}, "structure_after_r2SCAN": {"cell_angstrom": [10.5, 10.5, 31.0], "elements": "O Si Si Si O O O Si O O O Si Si O Si O Si Si Si O Si O O Si O O O Si Si O O O O O Si O O Si O O Si O O O O Si O O Si O O O O Si O Si O O O Si Si O O Si O O O O O O O O O O O O O O O Hf O O O Hf O O O Hf O O Hf O Hf O O O O Hf O O O Hf O O Hf O O Hf Hf Hf O O O Hf O Hf O O O O O Hf Hf Hf Hf O O O Hf Hf O O Hf O O O Hf Hf Hf O Hf O O O O O O O O O O O O O U O U O O O U O U O U O O U U U O O O O O O", "tags": "00111100000110111001000110100110001110100111110011010100111110001101111012212111111212121221211121122221122121122121221212122111122212221121222111111111111111111111111111111111", "positions_angstrom": [[3.377, 3.662, 6.137], [4.443, 4.417, 7.121], [7.054, 6.454, 9.321], [1.35, 2.064, 14.14], [7.296, 7.338, 12.937], [0.257, 9.736, 11.779], [4.053, 10.207, 8.586], [3.452, 9.07, 7.583], [10.32, 10.194, 5.95], [0.429, 7.787, 7.234], [9.6, 4.135, 7.448], [8.877, 1.182, 14.881], [4.666, 10.725, 9.956], [0.727, 4.237, 5.493], [0.342, 4.73, 13.249], [3.446, 0.64, 10.91], [0.596, 8.168, 11.466], [1.226, 7.245, 8.582], [0.24, 4.218, 8.567], [1.194, 5.302, 12.012], [5.361, 7.169, 7.065], [0.87, 9.965, 8.405], [9.397, 2.346, 5.46], [8.278, 7.776, 11.772], [0.94, 1.264, 10.134], [4.699, 8.564, 6.678], [9.357, 1.544, 11.803], [9.644, 3.925, 5.861], [10.428, 0.563, 9.08], [7.638, 9.556, 17.952], [9.154, -0.034, 9.813], [4.219, 6.012, 6.998], [7.773, 5.666, 8.093], [6.551, 6.678, 6.073], [2.169, 1.634, 11.088], [5.041, 3.351, 10.966], [10.144, 3.627, 9.973], [0.819, 9.331, 6.905], [1.852, 1.523, 12.678], [2.749, 7.837, 8.42], [1.814, 3.294, 6.34], [8.026, 7.352, 10.23], [3.019, 6.166, 19.552], [1.32, 3.686, 14.058], [6.507, 4.424, 12.826], [2.564, 6.155, 12.115], [6.019, 4.172, 6.728], [0.948, 5.666, 8.678], [9.314, -0.034, 11.431], [-0.12, 1.622, 14.557], [9.992, 1.498, 7.827], [9.825, 7.376, 12.1], [1.41, 1.772, 5.929], [3.786, 4.08, 10.241], [2.364, 9.515, 6.454], [7.235, 5.285, 6.583], [3.134, 5.999, 13.61], [2.545, 3.134, 10.649], [0.556, 7.863, 9.895], [9.246, 3.087, 11.242], [6.434, 4.108, 11.243], [4.112, 3.984, 8.645], [5.928, 7.349, 8.593], [10.37, 1.303, 6.246], [6.343, 5.437, 10.34], [2.076, 7.713, 11.962], [1.483, 3.366, 7.938], [8.163, 9.433, 11.93], [6.153, 10.869, 10.27], [7.718, 3.266, 10.794], [3.486, 5.565, 10.889], [8.346, 4.826, 5.467], [-0.031, 5.847, 14.354], [3.002, 4.861, 23.486], [10.001, -0.39, 23.483], [7.911, 3.266, 21.347], [6.501, 7.389, 23.296], [9.28, 4.357, 17.489], [5.01, 3.827, 21.039], [4.423, -0.23, 19.678], [5.065, 9.364, 18.017], [5.136, 5.91, 17.75], [2.361, 1.447, 15.239], [10.002, 3.387, 24.872], [6.464, 2.846, 16.536], [8.25, 2.094, 25.243], [8.621, 6.009, 21.304], [1.252, 0.724, 23.765], [8.273, 7.763, 15.625], [4.751, 7.346, 25.251], [3.002, 3.386, 24.868], [1.052, 1.049, 21.604], [4.754, 0.723, 23.766], [1.284, 8.818, 21.577], [8.276, 8.589, 21.256], [4.986, 2.075, 13.988], [3.0, 2.135, 23.282], [-0.392, 7.502, 21.17], [3.628, 3.634, 18.708], [1.256, 4.534, 25.302], [3.002, -0.392, 23.48], [8.252, 5.979, 23.783], [1.251, 2.093, 25.236], [4.778, 6.446, 21.567], [2.872, 7.462, 21.228], [8.252, 9.79, 25.299], [10.003, 4.863, 23.49], [6.254, 8.164, 21.347], [10.001, 8.643, 24.878], [8.426, 10.061, 19.764], [6.823, 4.354, 19.282], [4.752, 2.092, 25.238], [9.994, 2.139, 23.284], [9.882, 2.155, 21.231], [4.752, 4.533, 25.301], [1.196, -0.304, 20.1], [9.993, 7.39, 23.297], [8.249, 7.347, 25.258], [8.023, 5.064, 15.27], [6.5, 2.137, 23.283], [6.432, 9.974, 20.329], [8.251, 0.726, 23.768], [6.528, 0.904, 17.314], [4.754, 5.975, 23.779], [6.503, 3.386, 24.871], [8.388, 0.822, 21.561], [2.483, 8.652, 19.338], [1.252, 6.27, 21.702], [3.275, 5.624, 15.524], [3.002, 8.642, 24.875], [6.504, 4.862, 23.488], [1.253, 9.789, 25.296], [7.115, 8.952, 14.2], [4.751, 9.788, 25.297], [1.249, 7.347, 25.25], [8.254, 4.535, 25.303], [8.726, 5.176, 19.466], [9.544, 2.424, 18.0], [6.502, 8.641, 24.877], [-0.366, 0.951, 19.494], [1.252, 5.976, 23.78], [6.503, -0.392, 23.483], [3.0, 7.386, 23.294], [5.528, 9.722, 13.238], [3.156, 7.248, 16.735], [5.821, 7.828, 15.677], [1.434, 5.47, 16.836], [6.247, 7.274, 19.544], [7.859, 2.296, 14.236], [3.428, 9.374, 14.93], [4.339, 8.971, 21.252], [3.305, 3.72, 16.092], [2.677, 0.74, 19.058], [-0.344, 8.95, 19.606], [9.367, 6.176, 16.125], [6.313, -0.108, 15.589], [4.316, 0.331, 14.433], [7.822, 1.574, 18.973], [4.452, 1.149, 16.702], [8.656, 10.224, 14.306], [6.376, 7.803, 17.49], [9.912, 3.546, 19.793], [6.432, 3.673, 14.728], [0.95, 2.368, 17.449], [4.934, 5.116, 19.545], [4.874, 1.083, 21.522], [8.657, 1.306, 16.511], [2.934, 2.243, 17.368], [6.412, 2.169, 20.902], [1.665, 7.031, 18.058], [5.36, 1.494, 19.049], [-0.005, 6.392, 19.332], [5.21, 5.15, 15.172], [9.598, 3.977, 12.552], [8.1, 6.556, 17.925], [0.181, 7.714, 16.857]]}, "run_times": ["melt and quench of 2 cells with the learned potential PET-MAD, 64 runs (176 atoms): 2,322 to 5,152 s each on 4 vCPUs (AMD EPYC, Intel Xeon).", "r²SCAN relaxation, 127 runs (176 atoms): 468 to 9,899 s each on 16 vCPUs (AMD EPYC, Intel Xeon).", "HSE06 single point, 4 runs (176 atoms): 691 to 1,403 s each on 16 vCPUs (AMD EPYC, Intel Xeon)."]}